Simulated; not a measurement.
{"formula": "KNp2S4", "space_group": "P2/m", "property": "Bader charges", "method": {"name": "r²SCAN+rVV10, with Bader's analysis of the density", "program": "our DFT code", "known_error": "In our tests on over 100 crystals, our DFT code's and VASP's mean charges of an element differed by 0.01 e in the median, and by about 0.3 e at most, in perchlorates, where our DFT code's match a calculation with all the electrons."}, "notes": ["Sites are numbered by element in the order of the structure's list, and are given only where an element's atoms differ by 0.05 e or more.", "A Bader charge is not an oxidation state: in a salt it's usually smaller, and in an alloy it also counts how the atoms share the space.", "Our own script averages the atoms' charges, and gives any maximum of the density on a bond between two like atoms of a non-metal or metalloid to those atoms.", "Electrons between the atoms, as in an electride, count as an atom's unless the density has a maximum there.", "The values leave out spin–orbit coupling.", "The remaining notes are on the crystal's structure and ground state.", "A partly filled 5f shell has several states in r²SCAN, and a calculation can end in one that is up to 0.1 eV per atom above the lowest, with another gap and another ranking of the magnetic orders.", "The ground state's moments on neptunium are the spins alone, without the orbital moments that spin–orbit coupling brings. The real moments on neptunium, and their order, may be quite different, or they may vanish.", "r²SCAN puts the filled 5f levels of neptunium too high and the empty ones too low, which can close a gap, and then makes its magnetic order unreliable.", "r²SCAN+rVV10 can give a metal moments that are too large, or that the real one lacks, and can choose the wrong order."], "caution": "The crystal's structure or ground state is in some doubt; see the notes after the results.", "structure": {"cell": {"a": 7.026, "b": 4.079, "c": 7.726, "beta": 107.71}, "sites": [["K", "1a", 0, 0, 0], ["Np", "1f", 0, 0.5, 0.5], ["Np", "1g", 0.5, 0, 0.5], ["S", "2m", 0.2246, 0, 0.6928], ["S", "2n", 0.2601, 0.5, 0.3023]], "relaxed_in": "r²SCAN+rVV10", "starting_structure": "a calculated one from the Alexandria database"}, "values": {"mean_charges_e": {"K": 0.83, "Np": 1.97, "S": -1.19}, "charges_of_unlike_sites_e": {"Np1": 2.0, "Np2": 1.94, "S1": -1.16, "S2": -1.22}, "mean_basin_volumes_Å3": {"K": 22.2, "Np": 20.2, "S": 33.7}}, "ground_state": {"method": "r²SCAN+rVV10", "program": "our DFT code", "energy_above_hull_meV_per_atom": 54, "magnetic_order": "ferromagnetic", "kind_of_order_is_decided_in_this_method": false}, "notes_on_the_results": {"notes": ["The basins leave out 6% of the cell, where the density is under 0.001 electrons per bohr³.", "The remaining notes are on the crystal's structure and ground state.", "The magnetic order is undecided, since the lowest states are too close to rank with confidence."]}, "run_times": {"this_property": ["Our DFT code, r²SCAN+rVV10 single point with Bader charges (7 atoms, 504 k-points, spin-polarised): 6.0 min on 16 vCPUs (Intel Xeon)."]}}